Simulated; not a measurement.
{"conductor": "Ru2Al3 (Os2Al3 type)", "space_group": "I4/mmm (139)", "shape": "a free-standing wire along [110]", "atoms_in_the_bare_cut's_repeat": "Al3Ru2", "nominal_diameter_nm_at_r²SCAN's_lattice": 0.44, "series": ["The wires of Ru2Al3 (Os2Al3 type) along [110]"], "about": "The ballistic conductance counts the channels that are open along the current, with the atoms at rest. It's the most that this perfect periodic structure could pass, with ideal contacts, and isn't a resistivity: a real line conducts far less once it's longer than a mean free path, and roughness can scatter its surface's states most.", "method": "Plane-wave PAW DFT in VASP, in r²SCAN, PBEsol, RPBE and PBEsol+SOC, at 450 eV, with the datasets Al and Ru_pv, about 11 Å of vacuum and no dipole correction. The structure is r²SCAN's, and in PBEsol and RPBE it's scaled evenly to that method's own bulk volume, without being relaxed again. PBEsol+SOC adds spin–orbit coupling to PBEsol's converged potential, without further self-consistency. The self-consistent run, which gives the work function, has a Gaussian smearing of 0.06 eV, and k-points that span 60 Å or more. In its fixed potential we took the bands and their slopes at 63 k-points in r²SCAN, on a mesh that is 5 times as fine near the Fermi level. Our own script then continued each level linearly across its cell of that mesh, found the chemical potential at 300 K, and averaged the number of open channels over the electrons' energies. The bulk's values are calculated likewise, along the same direction. The nominal diameter and cross-section are those of a cylinder that holds the conductor's atoms at the bulk's mean volume for an atom. The excess energy is at 0 K, over as much of the bulk crystal as its atoms make. 1 fΩ m² is 10⁻¹⁵ Ω m², and one quantum is 77.5 µS.", "structure_found_by": "Of the round cuts of about this diameter through the crystal, we took the one that breaks the fewest bonds for its girth and keeps near the formula, by a count of bonds and not by DFT. It keeps r²SCAN's bulk lattice along its axis, in the shortest repeat. PBEsol relaxed all its atoms, both as cut and from a shaken start with no symmetry. The shaken one ended no lower, to within 4 meV, so r²SCAN then relaxed the other. Longer repeats and other packings weren't searched, so it needn't be the lowest form, and a real wire might reconstruct or break up. r²SCAN's relaxation has 0.1 eV of smearing, and k-points that span 80 Å or more. With those it also tried a start with parallel moments and one with mixed signs. The cell is 0.020 eV lower with moments, so it was relaxed again with them, and the other methods start from those. Each method's final run also started from larger moments, whose state is taken, with no further relaxation, if it's over 3 meV lower. r²SCAN was also searched again with its final run's settings, from parallel and mixed moments, and the lowest settled state is taken if it's over 3 meV lower, in that method alone and with no further relaxation. Another magnetic order may be lower still.", "tests": "Our sums gave free electrons' exact conductance within 1% in one, two and three dimensions, but they can miscount at a node or a small gap, usually upwards, unless the mesh there is very fine. Several metals' bulk conductances are within about 1% of those that a second code, our DFT code, gave by another method, and CoSi's and CuAl2's within 3%. A finer mesh moved most tested bulks' by at most about 1%. In six wires, of Cu, Ru, Mo, NiAl, CoSi and NbAs, a cutoff of 600 eV, 5 Å more vacuum or denser k-points in the self-consistent run moved r²SCAN's conductance by at most 1.3%, its excess energy by 0.2% and its work function by 0.09 eV (2%). Two other settings matter more. ", "lab_check": "The conductance hasn't been checked against measurements. The work functions missed our check, on 24 clean faces of ten elements, in films of 1.5 nm or more, against Derry, Kern and Worth's recommended values (as arXiv:1902.07811 quotes them). On average r²SCAN's were 0.28 eV (5.9%) off, PBEsol's 0.20 eV (4.2%) and RPBE's 0.41 eV (8.7%), mostly too low, where our mark was 5%. Their changes between faces were 38 to 43% off, against a mark of 35%, though about 89% had the right sign.", "doubts": ["Some of these results are doubtful; see the notes after them."], "results": {"r²SCAN": {"ballistic_conductance_along": {"[110]": {"in_quanta_of_2e2_over_h": 1.07, "per_area_of_the_cross_section_per_fOhm_m2": 0.532, "the_bulk's_per_fOhm_m2": 0.514, "over_the_bulk's": 1.04, "quanta_with_the_chemical_potential_shifted_by_eV": {"-0.2": 0.993, "-0.1": 0.549, "+0.1": 1.49, "+0.2": 1.71}, "percent_in_the_up_spin": 47, "conductivity_over_the_bulk's_if_all_states_had_one_lifetime": 0.701}}, "density_of_states_at_the_chemical_potential_per_eV_and_atom_of_the_conductor": 0.848, "the_bulk's_density_of_states": 0.234, "work_function_eV": 4.32, "excess_energy_eV_per_atom": 1.963, "excess_energy_per_nominal_surface_J_m2": 2.59, "moments_in_the_atoms'_spheres_muB": {"least": -0.02, "most": 0.51, "sum": 0.75}}, "PBEsol": {"lengths_scaled_by": 0.9988, "ballistic_conductance_along": {"[110]": {"in_quanta_of_2e2_over_h": 1.97, "per_area_of_the_cross_section_per_fOhm_m2": 0.986, "the_bulk's_per_fOhm_m2": 0.518, "over_the_bulk's": 1.9, "quanta_with_the_chemical_potential_shifted_by_eV": {"-0.2": 2.57, "-0.1": 1.37, "+0.1": 1.69, "+0.2": 1.05}, "conductivity_over_the_bulk's_if_all_states_had_one_lifetime": 1.02}}, "density_of_states_at_the_chemical_potential_per_eV_and_atom_of_the_conductor": 0.839, "the_bulk's_density_of_states": 0.255, "work_function_eV": 4.48, "excess_energy_eV_per_atom": 2.009, "excess_energy_per_nominal_surface_J_m2": 2.65, "moments_in_the_atoms'_spheres_muB": "none"}, "RPBE": {"lengths_scaled_by": 1.0128, "ballistic_conductance_along": {"[110]": {"in_quanta_of_2e2_over_h": 1.4, "per_area_of_the_cross_section_per_fOhm_m2": 0.679, "the_bulk's_per_fOhm_m2": 0.501, "over_the_bulk's": 1.35, "quanta_with_the_chemical_potential_shifted_by_eV": {"-0.2": 2.38, "-0.1": 1.43, "+0.1": 1.5, "+0.2": 1.44}, "percent_in_the_up_spin": 40, "conductivity_over_the_bulk's_if_all_states_had_one_lifetime": 0.727}}, "density_of_states_at_the_chemical_potential_per_eV_and_atom_of_the_conductor": 0.989, "the_bulk's_density_of_states": 0.265, "work_function_eV": 4.3, "excess_energy_eV_per_atom": 1.682, "excess_energy_per_nominal_surface_J_m2": 2.16, "moments_in_the_atoms'_spheres_muB": {"least": -0.01, "most": 0.26, "sum": 0.44}}, "PBEsol+SOC": {"lengths_scaled_by": 0.9988, "ballistic_conductance_along": {"[110]": {"in_quanta_of_2e2_over_h": 1.95, "per_area_of_the_cross_section_per_fOhm_m2": 0.975, "the_bulk's_per_fOhm_m2": 0.51, "over_the_bulk's": 1.91, "quanta_with_the_chemical_potential_shifted_by_eV": {"-0.2": 2.31, "-0.1": 1.38, "+0.1": 1.63, "+0.2": 1.05}, "conductivity_over_the_bulk's_if_all_states_had_one_lifetime": 1.01}}, "density_of_states_at_the_chemical_potential_per_eV_and_atom_of_the_conductor": 0.954, "the_bulk's_density_of_states": 0.257}}, "agreement_on_the_conductance_per_area": {"[110]": {"range_across_methods_as_percent_of_their_mean": 57, "it_is": "above the bulk's in every method"}}, "inside_the_wire": {"about": "In r²SCAN. The shares of the conductance along [110] weigh each state by its projections on the atoms' spheres, which favour d orbitals.", "a_bond_joins_atoms_of_the_ideal_cut_within_A": 3.18, "percent_of_the_bulk's_bonds_lost": 60, "mean_change_in_a_bond's_length_percent": -3.8, "widest_distance_across_between_nuclei_A": 3.0, "percent_of_atoms_that_lost_a_bond": 100, "percent_of_the_conductance_on_those": 100}, "structure_in_r²SCAN": {"repeat_A": [[4.3502, 0.0, 0.0]], "currents'_directions": {"[110]": [1.0, 0.0, 0.0]}, "atoms_A": [["Ru", 2.175, 2.791, 6.139], ["Al", 0.0, 2.901, 7.482], ["Al", 0.0, 2.997, 4.887], ["Ru", 0.0, 4.949, 6.275], ["Al", 2.175, 4.862, 7.259]], "their_moments_muB": [0.26, -0.02, -0.02, 0.46, -0.02]}, "notes_on_the_results": {"doubts": ["It has moments in r²SCAN, unlike the bulk in these runs. r²SCAN tends to overestimate a metal's moments, so they may be too large or spurious.", "The methods differ by over half on the largest moment, which is part of their spread.", "Its moments gain only 20 meV, on few k-points, and weren't checked on denser ones, which removed some such gains in other wires."]}, "run_times": ["r²SCAN relaxation of a bulk crystal, in VASP, 2 runs (5 atoms): 352 to 888 s each on 16 vCPUs (Intel Xeon).", "r²SCAN bands of a bulk crystal, in VASP (5 atoms): 6,323 s on 32 vCPUs (AMD EPYC).", "PBEsol relaxation of a bulk crystal, in VASP, 2 runs (5 atoms): 86 to 304 s each on 16 vCPUs (AMD EPYC, Intel Xeon).", "PBEsol bands of a bulk crystal, in VASP (5 atoms): 2,374 s on 32 vCPUs (AMD EPYC).", "RPBE relaxation of a bulk crystal, in VASP, 2 runs (5 atoms): 254 to 398 s each on 16 vCPUs (AMD EPYC).", "RPBE bands of a bulk crystal, in VASP (5 atoms): 2,535 s on 32 vCPUs (AMD EPYC).", "PBEsol bands with spin–orbit coupling of a bulk crystal, in VASP (5 atoms): 25,404 s on 32 vCPUs (AMD EPYC).", "PBEsol relaxation of a wire, in VASP, 2 runs (5 atoms): 36 to 76 s each on 16 vCPUs (AMD EPYC, Intel Xeon).", "r²SCAN relaxation of a wire, in VASP, 2 runs (5 atoms): 108 to 330 s each on 16 vCPUs (AMD EPYC, Intel Xeon).", "r²SCAN single point of a wire, in VASP, 5 runs (5 atoms): 87 to 234 s each on 16 vCPUs (AMD EPYC, Intel Xeon).", "r²SCAN bands of a wire, in VASP (5 atoms): 828 s on 16 vCPUs (AMD EPYC).", "r²SCAN single point of a bulk crystal, in VASP (5 atoms): 1,081 s on 16 vCPUs (AMD EPYC).", "PBEsol bands of a wire, in VASP (5 atoms): 318 s on 16 vCPUs (Intel Xeon).", "PBEsol single point of a wire, in VASP (5 atoms): 38 s on 16 vCPUs (AMD EPYC).", "PBEsol single point of a bulk crystal, in VASP (5 atoms): 462 s on 16 vCPUs (AMD EPYC).", "RPBE bands of a wire, in VASP (5 atoms): 408 s on 16 vCPUs (AMD EPYC).", "RPBE single point of a wire, in VASP (5 atoms): 51 s on 16 vCPUs (AMD EPYC).", "RPBE single point of a bulk crystal, in VASP (5 atoms): 379 s on 16 vCPUs (AMD EPYC).", "PBEsol bands with spin–orbit coupling of a wire, in VASP (5 atoms): 475 s on 16 vCPUs (AMD EPYC)."]}